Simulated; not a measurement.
{"formula": "NaIn2NpBr6", "space_group": "R3", "property": "magnetic ordering temperature, exchange couplings and magnons", "method": {"name": "r²SCAN+U (U = 1 eV on Np) fit to collinear orders' energies, with a classical Monte Carlo", "program": "The DFT code and UppASD 6.0.2", "known_error": "Our tests had too few crystals with such spins to give its error."}, "notes": ["These values belong to the calculated collinear order, which may well not be the real one, and another order would have others.", "The couplings are from the energies of collinear orders, with the relaxed crystal held. 10 runs were made, in cells of up to 40 atoms. The k-meshes have 12 to 18 points.", "The Curie–Weiss temperature is much rougher than an ordering temperature, and can have the wrong sign where couplings compete.", "With the same couplings, quantum spins S would have mean-field and Curie–Weiss temperatures (S + 1)/S times as large as these classical ones.", "With a U the couplings and magnons may still be too strong. Classical spins order too low, which can hide that in the temperature.", "The remaining notes are on the crystal's structure and ground state.", "The ground state's moments on neptunium are the spins alone, without the orbital moments that spin–orbit coupling brings. The real moments on neptunium, and their order, may be quite different, or they may vanish.", "r²SCAN+U can choose the wrong magnetic order, or give one to a crystal that really has none."], "caution": "Some of these results are doubtful; see the notes after them.", "values": {"curie_temperature_K": null}, "structure": {"cell": {"a": 7.971, "c": 19.827}, "sites": [["Na", "3a", 0, 0, 0], ["In", "3a", 0, 0, 0.2131], ["In", "3a", 0, 0, 0.717], ["Np", "3a", 0, 0, 0.5046], ["Br", "9b", 0.009, 0.5895, 0.7617], ["Br", "9b", 0.026, 0.4163, 0.265]], "relaxed_in": "r²SCAN+U (U = 1 eV on Np)", "starting_structure": "a calculated one from the Alexandria database"}, "ground_state": {"method": "r²SCAN+U", "program": "dft", "energy_above_hull_meV_per_atom": 37, "magnetic_order": "ferromagnetic", "kind_of_order_is_decided_in_this_method": false}, "notes_on_the_results": {"notes": ["Because of the f moments of Np, none of the figures below is given as a value.", "They are fitted to E = −Σ J e·e over pairs of unit vectors, so a positive J favours parallel spins. There are 2 couplings, out to 8.1 Å, which take in those of longer bonds. The fit misses the energies by 0.00 meV per spin, where those energies span 0.13 meV per spin. The spins are Np 4.0 μB, by the orders' net moments. Spin–orbit coupling is left out, and the functional describes the f moments of Np badly, so what follows may be far from the truth.", "The chief couplings in meV, each with the first atom's number of such neighbours: Np–Np +0.01 (6 at 7.97 Å), +0.02 (6 at 8.05 Å).", "All of one atom's couplings add up to: Np +0.19 meV.", "In the model this order is stable against every small turn, so no spiral, canting or other order lies lower.", "In a classical Monte Carlo (UppASD) it orders at 0.58 K, against 0.73 K in mean field. The Curie–Weiss temperature is +0.73 K for these classical spins.", "Magnons, by UppASD's linear spin-wave theory without anisotropy: their band is 0.13 meV wide, and the stiffness D of ħω = Dq² is 1.0 meV Å², the geometric mean of three principal values that run from 0.90 to 1.2. That is an exchange stiffness A of 0.00 pJ/m.", "The remaining notes are on the crystal's structure and ground state.", "The magnetic order is undecided, since the lowest states are too close to rank with confidence. The spins lie 8.0 Å or more apart and hardly couple, so they would be paramagnetic at all but the lowest temperatures."]}, "run_times": {"this_property": ["r²SCAN+U single point, 8 runs (spin-polarised): from 40 s (20 atoms, 18 k-points) to 3.3 min (40 atoms, 12 k-points) on 16 vCPUs, summing to 15 min.", "r²SCAN+U single point, 2 runs (20 atoms, 16 k-points, spin-polarised): 58 to 91 s each on 4 vCPUs (Intel Xeon).", "UppASD, classical Heisenberg Monte Carlo temperature scan with the model's ground state and spin waves (1 spin and 6 couplings per cell, supercells of some thousands of spins): 18 s on 16 vCPUs (AMD EPYC).", "Together these used 4.3 vCPU-hours."]}}